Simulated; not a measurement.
{"formula": "LiPbClF2", "space_group": "Cmcm", "property": "relaxed structure and formation energy", "method": {"name": "r²SCAN", "program": "dft", "known_error": "On oxides and halides in our tests, it missed measured formation enthalpies by 0.07 eV per atom and volumes by 1% on average. Its competing phases and elements may have used any of our builds. Put on one zero, their energies agreed within 0.13 meV per atom in nine of ten, but about one magnetic run in fifty ended in another state."}, "notes": ["A learned potential took the relaxation's first steps, and DFT finished it. No distortion of lower symmetry was looked for, except any that an order of spins or orbitals brings, so the crystal may be unstable against one.", "The values with spin–orbit coupling rest on a further run, with no atom moved. All the others leave it out. In our tests on four compounds of Pb, formation energies lay 0.12 eV per atom below measured enthalpies on average without the coupling, and 0.03 below with it.", "The hull is built from a list of measured and predicted phases of these elements, in the same method. Most of those were relaxed by a learned potential and then loosely by DFT, which in a few left the potential's cell as it was.", "Without spin–orbit coupling, which lowers free atoms of Tl, Pb, Bi and Po, the cohesive energy is too high.", "The formation energy is relative to bcc Li, fcc Pb, Cl₂ molecules and F₂ molecules.", "Our list of phases has no other structure of this formula, so none was compared.", "Without spin–orbit coupling, the gap in r²SCAN of a halide of Tl or Pb is typically about 10% too narrow.", "With spin–orbit coupling a gap in r²SCAN is usually too narrow, so it needn't be nearer the real one than the gap without."], "values": {"formation_energy_eV_per_atom": -2.426, "energy_above_hull_meV_per_atom": 63, "cohesive_energy_eV_per_atom": 3.92, "band_gap_eV": 4.73, "gap_is_direct": false, "least_direct_gap_eV": 5.13, "density_g_per_cm3": 5.41, "volume_Å3_per_atom": 17.66, "magnetic_order": "none", "formation_energy_with_spin_orbit_eV_per_atom": -2.353, "band_gap_with_spin_orbit_eV": 4.14, "least_direct_gap_with_spin_orbit_eV": 4.52, "dimensions_of_bonding": 3, "is_polar": false, "nearest_neighbours_Å": {"Li–F": 1.91, "Pb–F": 2.47, "Li–Cl": 3.09}, "neighbours": {"Li": "4 F at 1.91 Å, 2 Li at 2.74 Å and 1 Cl at 3.09 Å", "Pb": "4 F at 2.47 Å and 4 Cl (2 at 3.09 and 2 at 3.12 Å) [PbF₄Cl₄ square antiprism]", "Cl": "1 Li at 3.09 Å and 4 Pb (2 at 3.09 and 2 at 3.12 Å)", "F": "2 Li at 1.91 Å (91° apart) and 2 Pb at 2.47 Å"}, "shortest_distances_of_other_pairs_Å": {"Li–Pb": 3.26}, "lowest_mixture_of_other_formulas": [{"formula": "PbClF", "space_group": "P4/nmm", "share_of_atoms": 0.6, "formation_energy_eV_per_atom": -2.035, "structure_is_from": "the Materials Project"}, {"formula": "LiF", "space_group": "Fm-3m", "share_of_atoms": 0.4, "formation_energy_eV_per_atom": -3.171, "structure_is_from": "the Materials Project"}], "energy_above_that_mixture_meV_per_atom": 63}, "structure": {"cell": {"a": 5.54, "b": 11.818, "c": 5.396}, "sites": [["Li", "4c", 0, 0.0196, 0.25], ["Pb", "4c", 0, 0.3741, 0.25], ["Cl", "4c", 0, 0.7584, 0.25], ["F", "8e", 0.2416, 0, 0]], "relaxed_in": "r²SCAN", "before_relaxation": {"source": "a calculated one from the Open Quantum Materials Database", "space_group": "Cmcm", "cell": {"a": 5.52, "b": 11.465, "c": 5.391}, "sites": [["Li", "4c", 0, 0.0219, 0.25], ["Pb", "4c", 0, 0.369, 0.25], ["Cl", "4c", 0, 0.7579, 0.25], ["F", "8e", 0.243, 0, 0]]}}, "notes_on_the_results": {"notes": ["Through its 1 Cl and 4 F, Li shares faces with 2 Pb, edges with 2 Li, and corners with 6 Pb. Through its 4 Cl and 4 F, Pb shares faces with 2 Li, edges with 6 Pb, and corners with 6 Li and 4 Pb.", "No moments survive from a start with parallel spins.", "The band gap is indirect, from a point near k = (0.5, 0.5, 0.35) to the zone-boundary point k = (0, 1, 0). The least direct gap lies at a point near k = (0.5, 0.5, 0.31). Here k is in the reciprocal axes of the conventional cell."]}, "run_times": {"relaxation_and_ground_state": ["The learned potential PET-MAD, first guess at the structure, which DFT may not use (10 atoms): 14 s on 4 vCPUs (AMD EPYC).", "r²SCAN single point, 2 runs (10 atoms): 6 s (36 k-points) and 9 s (48 k-points, spin-polarised) on 4 vCPUs (Intel Xeon).", "r²SCAN relaxation (10 atoms, 48 k-points, 7 steps): 21 s on 4 vCPUs (Intel Xeon).", "r²SCAN relaxation (10 atoms, 240 k-points, 2 steps): 7 s on 16 vCPUs (Intel Xeon).", "r²SCAN single point with band energies, 2 runs (10 atoms, 48 k-points): 8 s (bands at 14 k-points) and 21 s (bands at 63 k-points) on 4 vCPUs (Intel Xeon).", "r²SCAN+SOC single point with band energies, 2 runs (10 atoms, 36 k-points): 9 s (with a search for the band edges over many further k-points) and 10 s (bands at 14 k-points) on 16 vCPUs (Intel Xeon).", "Together these used 12 vCPU-minutes."]}}